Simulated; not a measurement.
{"stack_from_the_bottom_up": "Al3Sc(111) | 4 atomic planes of Mo2N(001) | Al3Sc(111)", "subject": "The electrical resistance and the adhesion of a thin crystalline layer between two conductors, as at the floor of a via in a chip's wiring.", "series": ["Conductors on both sides of 4 atomic planes of Mo2N(001) (what changes is the conductor, and with it the match of the lattices)", "Liners between two crystals of Al3Sc(111) (what changes is the liner, which is one sheet, a film of about 1 nm, or a few such films)"], "method": {"structure": "Plane-wave PAW r²SCAN in our DFT code, at 0 K, with a smooth cutoff centred on 510 eV and no spin–orbit coupling. The slab has 180 atoms and 88 Å², with vacuum beyond it and a dipole correction. Its crystals share one plane lattice, at which each bulk was relaxed along the normal. Each lead's outer planes keep that bulk's spacing, and the upper ones move as one block. The rest was relaxed with 10 k-points in the plane and 0.2 eV of Gaussian smearing, without spin.", "search": "The learned potentials PET-MAD-XS and PET-MAD proposed forms, in 360 relaxations and short anneals. Those varied each crystal's translation and twin, and the number of each lead's atoms at its face (by whole formula units), which come from or go to its bulk. 2 of 2 independent searches ended within 0.01 J/m² of PET-MAD's lowest. r²SCAN relaxed 6 forms, and the lowest that kept both leads' crystals whole is given. The faces, their terminations and orientation, and the repeat were chosen, and not searched. The interfaces were kept sharp, so mixing and reaction weren't tried.", "resistance": "Landauer transmission at zero bias between two semi-infinite perfect crystals, from plane-wave PAW DFT in our DFT code, in r²SCAN, PBEsol and LAK (the meta-GGA of Lebeda, Aschebrock and Kümmel), all on one structure. The junction's potential comes from a slab of 276 atoms, with about 15 Å or more of each crystal, k-points that span 38 Å or more, a Gaussian smearing of 0.1 eV and no search for lower electronic states. Each crystal's potential comes from a bulk run of its own. The plane waves fade out smoothly around 510 eV in r²SCAN, 480 eV in PBEsol and 570 eV in LAK. The conductance per area, G, is averaged over the electrons' energies at 300 K, with the atoms at rest, and is summed over 50 inequivalent k-points in r²SCAN, on a fixed mesh of 16×6. With G₁ and G₂ the perfect crystals' ballistic conductances, the specific resistance is 1/G − (1/G₁ + 1/G₂)/2, a formula that takes the arriving electrons' directions to be randomised. 1 fΩ m² is 10⁻¹⁵ Ω m².", "adhesion": "The work of adhesion parts two materials. A bare lead is left with a perfect, pure face, for which any atoms come from or go to its bulk, and a film stays on its other side. The stack has the same layers from both ends, so only its upper side was parted. Each half keeps the stack's plane lattice, and was shaken and relaxed by r²SCAN, with no search for reconstructions. The energies are single points with 22 k-points and 0.15 eV of smearing, extrapolated to none, each with a search for lower electronic states, which tries other magnetic orders in r²SCAN only. PBEsol and RPBE use r²SCAN's structures, scaled evenly to their own mean volume of the two leads."}, "checks_and_errors": {"resistance": "This method missed its lab check. On sharp joins of 27 pairs of elemental metals, the main method differed from the resistances measured in cold, mostly sputtered multilayers by a factor of 1.8 on average, with 16 too high, and several off by over threefold. A magnet counted by a quarter of the sum of its two spins' resistances. Without the 4 pairs that mix most in those samples the mean factor was 1.6. Where two pairs' measurements differ by over 75%, it ordered them rightly 83% of the time. Through a layer of h-BN it was many orders of magnitude under the one measurement, whose transferred sheet may not have been in clean contact. We found no usable measurement for a conducting liner, a residue or a compound's join. As a second code, SIESTA with TBtrans repeated 88 of our smaller junctions in PBEsol, on the same structures and by the same formula. Of those, 53 had a liner or residue, and 81 were drawn at random. It gave no result on 2 more. It hadn't finished 2 more. Our DFT code's whole resistance differed from SIESTA's by a median 1.9%, and by at most 17%.", "adhesion": "Works of adhesion missed our lab check, on 12 similar pairs, nearly all with Cu. Clean cells at 0 K differed from the measurements, most of which were made hot, by 99% of their size on average (10 too high).", "our_tests_of_these_stacks": "In 12 stacks, longer leads with refined k-points moved the resistance by under 4%, but by 9% through graphene. In eight, denser k-points moved the work by under 1%. Relaxing 4 Å more of each lead moved the work by up to 3%, and the resistance by up to 4% in six joins and by 5, 9 and 21% through three crystalline films. In 11 such stacks drawn at random, a search of twice the effort from another seed found a form over 0.01 J/m² lower once, by 0.08 J/m². The match matters more: Mo(001) | TiN(001) | Mo(001) had about three times the resistance and twice the adhesion with Mo[100] along TiN[110], atom for atom, as with their cube axes aligned, at 8:9 cells. ", "limits": "The film has no vacancies or grain boundaries, and its atoms are at rest, so it lacks a real film's own resistivity, and its resistance needn't rise with its thickness. A real liner is often amorphous, off its formula or oxidised. A small repeat has no widely spaced misfit dislocations, and fixes the crystals' orientation and strain."}, "layers_in_r²SCAN": {"lower Al3Sc": {"crystal": "L12", "surface_cells": 3, "principal_strains_in_the_plane_percent": [1.4, 0.1], "strain_along_the_normal_percent": -0.3}, "Mo2N": {"crystal": "fcc metal with ordered N in half of its octahedral holes", "surface_cells": 5, "principal_strains_in_the_plane_percent": [-0.1, -2.6], "height_from_its_lowest_atom_to_its_highest_A": 6.58, "mean_and_largest_distance_of_an_atom_from_its_crystal's_site_A": [0.13, 0.28], "least_angle_between_its_closest_rows_of_metal_atoms_and_those_of_the_crystal_below_deg": 0}, "upper Al3Sc": {"crystal": "L12", "surface_cells": 3, "principal_strains_in_the_plane_percent": [1.4, 0.1], "strain_along_the_normal_percent": -0.3, "least_angle_between_its_closest_rows_of_metal_atoms_and_those_of_the_crystal_below_deg": 0, "orientation": "the lower lead's, turned by 180° about the normal"}, "atoms_added_to_the_lower_and_the_upper_lead's_perfect_face": [0, 0]}, "resistance": {"by_method": {"r²SCAN": {"specific_resistance_fOhm_m2": 4.67, "conductance_per_fOhm_m2": 0.1534, "perfect_crystal's_ballistic_conductance_per_fOhm_m2": 0.542, "percent_of_channels_reflected": 71.7, "change_in_the_resistance_on_every_other_k_point_percent": 1.7}, "PBEsol": {"specific_resistance_fOhm_m2": 4.64, "conductance_per_fOhm_m2": 0.1544, "perfect_crystal's_ballistic_conductance_per_fOhm_m2": 0.545, "percent_of_channels_reflected": 71.7, "change_in_the_resistance_on_every_other_k_point_percent": 1.5}, "LAK": {"specific_resistance_fOhm_m2": 4.67, "conductance_per_fOhm_m2": 0.1533, "perfect_crystal's_ballistic_conductance_per_fOhm_m2": 0.541, "percent_of_channels_reflected": 71.7, "change_in_the_resistance_on_every_other_k_point_percent": 2.2}}, "range_across_methods_as_percent_of_their_mean": 0.7, "what_it_adds_to_a_via_of_10_by_10_nm_in_r²SCAN_ohm": 46.7}, "adhesion": {"Mo2N | upper Al3Sc": {"work_of_adhesion_J_m2": {"r²SCAN": 2.46, "PBEsol": 2.71, "RPBE": 2.02}, "work_functions_of_the_parted_faces_in_r²SCAN_eV": {"lower half": 3.58, "upper half": 4.31}}}, "with_copper_for_comparison": {"Cu(111) | 4 atomic planes of Mo2N(001) | Cu(111)": {"specific_resistance_fOhm_m2": {"r²SCAN": 2.49, "PBEsol": 2.43, "LAK": 2.53}, "work_of_adhesion_J_m2": {"r²SCAN": 2.37, "PBEsol": 2.6, "RPBE": 1.74}}}, "bonds_and_charges_in_r²SCAN": {"lower Al3Sc | Mo2N": {"spacing_of_the_two_first_layers_A": 2.4, "their_ranges_of_heights_A": [0.68, 0.4], "pairs_of_the_two_materials": {"Al-N": {"shortest_A": 2.04, "within_2.3_A": {"per_nm2": 1.1, "mean_A": 2.04}}, "Al-Mo": {"shortest_A": 2.67, "within_3.19_A": {"per_nm2": 20.4, "mean_A": 2.88}}, "Sc-N": {"shortest_A": 2.28, "within_2.59_A": {"per_nm2": 2.3, "mean_A": 2.28}}, "Sc-Mo": {"shortest_A": 2.93, "within_3.48_A": {"per_nm2": 9.1, "mean_A": 3.08}}}, "atoms_at_the_interface": {"lower Al3Sc": {"Al": {"atoms": 9, "mean_bader_charge_e": -0.11}, "Sc": {"atoms": 3, "mean_bader_charge_e": 1.37}}, "Mo2N": {"Mo": {"atoms": 10, "mean_bader_charge_e": 0.46}, "N": {"atoms": 5, "mean_bader_charge_e": -1.62}}}}, "Mo2N | upper Al3Sc": {"spacing_of_the_two_first_layers_A": 2.4, "their_ranges_of_heights_A": [0.4, 0.68], "pairs_of_the_two_materials": {"N-Al": {"shortest_A": 2.04, "within_2.3_A": {"per_nm2": 1.1, "mean_A": 2.04}}, "N-Sc": {"shortest_A": 2.28, "within_2.59_A": {"per_nm2": 2.3, "mean_A": 2.28}}, "Mo-Al": {"shortest_A": 2.67, "within_3.19_A": {"per_nm2": 20.4, "mean_A": 2.88}}, "Mo-Sc": {"shortest_A": 2.93, "within_3.48_A": {"per_nm2": 9.1, "mean_A": 3.08}}}, "atoms_at_the_interface": {"Mo2N": {"Mo": {"atoms": 10, "mean_bader_charge_e": 0.46}, "N": {"atoms": 5, "mean_bader_charge_e": -1.62}}, "upper Al3Sc": {"Sc": {"atoms": 3, "mean_bader_charge_e": 1.37}, "Al": {"atoms": 9, "mean_bader_charge_e": -0.11}}}}, "the leads' deeper relaxed planes": {"lower Al3Sc": {"Al": {"atoms": 18, "mean_bader_charge_e": -0.42}, "Sc": {"atoms": 6, "mean_bader_charge_e": 1.28}}, "upper Al3Sc": {"Sc": {"atoms": 6, "mean_bader_charge_e": 1.28}, "Al": {"atoms": 18, "mean_bader_charge_e": -0.42}}}, "net_bader_charge_e_per_nm2": {"lower Al3Sc": 3.9, "Mo2N": -7.8, "upper Al3Sc": 3.9}}, "structure": {"about": "The relaxed slab. Its first 24 atoms and its next 24 are perfect crystal, which the lower and the upper lead continue.", "cell_A": [[5.8585, 0.0, 0.0], [-2.9293, 15.0242, 0.0], [0.0, 0.0, 43.0]], "atoms_A": [["Al", -1.465, 9.184, 8.853], ["Al", 1.465, 14.192, 8.853], ["Al", 1.465, 4.176, 8.853], ["Al", 2.929, 6.68, 8.853], ["Al", 0.0, 11.688, 8.853], ["Al", 0.0, 1.672, 8.853], ["Al", 1.465, 9.184, 8.853], ["Al", -1.465, 14.192, 8.853], ["Al", 4.394, 4.176, 8.853], ["Sc", 0.0, 6.68, 8.853], ["Sc", 2.929, 11.688, 8.853], ["Sc", 2.929, 1.672, 8.853], ["Al", 1.465, 10.854, 6.5], ["Al", 1.465, 0.838, 6.5], ["Al", 4.394, 5.846, 6.5], ["Al", 0.0, 8.35, 6.5], ["Al", 2.929, 13.358, 6.5], ["Al", 2.929, 3.342, 6.5], ["Al", -1.465, 10.854, 6.5], ["Al", 4.394, 0.838, 6.5], ["Al", 1.465, 5.846, 6.5], ["Sc", 2.929, 8.35, 6.5], ["Sc", 0.0, 13.358, 6.5], ["Sc", 0.0, 3.342, 6.5], ["Sc", -1.465, 14.182, 34.016], ["Sc", 1.464, 9.174, 34.016], ["Sc", 4.393, 4.165, 34.016], ["Al", 2.929, 11.678, 34.016], ["Al", 0.0, 6.669, 34.016], ["Al", 2.929, 1.661, 34.016], ["Al", 1.464, 14.182, 34.016], ["Al", -1.465, 9.174, 34.016], ["Al", 1.464, 4.165, 34.016], ["Al", 0.0, 11.678, 34.016], ["Al", 2.929, 6.669, 34.016], ["Al", 0.0, 1.661, 34.016], ["Sc", 4.393, 0.827, 36.369], ["Sc", -1.465, 10.844, 36.369], ["Sc", 1.464, 5.835, 36.369], ["Al", 0.0, 13.348, 36.369], ["Al", 2.929, 8.34, 36.369], ["Al", 0.0, 3.331, 36.369], ["Al", 1.464, 0.827, 36.369], ["Al", 1.464, 10.844, 36.369], ["Al", 4.393, 5.835, 36.369], ["Al", 2.929, 13.348, 36.369], ["Al", 0.0, 8.34, 36.369], ["Al", 2.929, 3.331, 36.369], ["Al", 1.506, 4.179, 15.633], ["Al", -1.464, 9.041, 15.998], ["Al", 1.462, 14.306, 16.026], ["Al", -0.001, 1.896, 16.165], ["Al", 2.924, 6.548, 16.102], ["Al", -0.003, 11.679, 16.275], ["Al", 4.342, 4.182, 15.595], ["Al", 1.429, 9.052, 16.023], ["Al", -1.434, 14.287, 16.047], ["Sc", 2.945, 1.832, 15.998], ["Sc", -0.022, 6.493, 16.0], ["Sc", 2.927, 11.675, 16.061], ["Al", 4.383, 5.868, 13.528], ["Al", 1.455, 10.852, 13.666], ["Al", 1.462, 0.818, 13.619], ["Al", 2.925, 3.304, 13.475], ["Al", -0.005, 8.345, 13.681], ["Al", 2.928, 13.378, 13.691], ["Al", 1.474, 5.863, 13.548], ["Al", -1.473, 10.854, 13.661], ["Al", 4.399, 0.82, 13.612], ["Sc", 0.003, 3.297, 13.451], ["Sc", 2.921, 8.372, 13.579], ["Sc", -0.005, 13.341, 13.644], ["Al", 1.464, 7.533, 11.209], ["Al", -1.47, 12.516, 11.248], ["Al", 4.387, 2.488, 11.176], ["Al", -0.002, 5.024, 11.186], ["Al", 2.926, 10.036, 11.24], ["Al", 2.928, -0.015, 11.242], ["Al", -1.471, 7.534, 11.205], ["Al", 1.466, 12.516, 11.249], ["Al", 1.469, 2.487, 11.176], ["Sc", 2.925, 5.021, 11.204], ["Sc", -0.003, 10.016, 11.286], ["Sc", -2.929, 15.009, 11.264], ["Mo", 1.477, 7.21, 18.409], ["Mo", -1.466, 10.188, 18.472], ["Mo", 1.479, 13.106, 18.489], ["Mo", 1.449, 1.057, 18.407], ["Mo", 4.399, 4.126, 18.264], ["N", 2.933, 8.702, 18.451], ["N", -0.005, 11.66, 18.312], ["N", 2.923, 14.596, 18.496], ["N", 2.93, 2.566, 18.156], ["N", -0.006, 5.709, 18.145], ["Mo", 4.366, 7.208, 18.478], ["Mo", 1.474, 10.162, 18.525], ["Mo", -1.493, 13.136, 18.547], ["Mo", 4.416, 1.05, 18.473], ["Mo", 1.457, 4.13, 18.316], ["Mo", 2.937, 5.623, 20.104], ["Mo", -0.016, 8.649, 20.229], ["Mo", 2.923, 11.638, 20.286], ["Mo", 0.01, 14.641, 20.236], ["Mo", -0.01, 2.65, 20.112], ["N", 4.388, 4.131, 20.437], ["N", 1.451, 7.128, 20.52], ["N", -1.459, 10.166, 20.638], ["N", 1.45, 13.122, 20.647], ["N", 1.469, 1.136, 20.521], ["Mo", 0.002, 5.657, 20.246], ["Mo", 2.924, 8.668, 20.5], ["Mo", -0.001, 11.645, 20.408], ["Mo", 2.923, 14.623, 20.535], ["Mo", 2.92, 2.602, 20.247], ["Mo", 4.387, 7.111, 22.336], ["Mo", 1.455, 10.114, 22.624], ["Mo", -1.462, 13.169, 22.624], ["Mo", 4.389, 1.156, 22.37], ["Mo", 1.464, 4.133, 22.463], ["N", 0.005, 8.648, 22.351], ["N", 2.924, 11.643, 22.433], ["N", -0.014, 14.64, 22.35], ["N", 0.005, 2.654, 22.233], ["N", 2.915, 5.61, 22.224], ["Mo", 1.474, 7.128, 22.635], ["Mo", -1.476, 10.161, 22.76], ["Mo", 1.47, 13.134, 22.765], ["Mo", 1.448, 1.136, 22.641], ["Mo", 4.386, 4.125, 22.584], ["Mo", -0.029, 5.623, 24.323], ["Mo", 2.951, 8.562, 24.398], ["Mo", -0.008, 11.642, 24.554], ["Mo", 2.901, 14.719, 24.392], ["Mo", 2.938, 2.648, 24.346], ["N", 1.459, 4.147, 24.558], ["N", 4.387, 7.082, 24.376], ["N", 1.464, 10.076, 24.716], ["N", -1.472, 13.219, 24.724], ["N", 4.396, 1.189, 24.419], ["Mo", 2.943, 5.593, 24.381], ["Mo", -0.016, 8.567, 24.464], ["Mo", 2.928, 11.64, 24.606], ["Mo", 0.011, 14.721, 24.462], ["Mo", -0.002, 2.675, 24.399], ["Sc", 1.48, 9.334, 26.875], ["Sc", 4.391, 4.155, 26.809], ["Sc", -1.487, 13.996, 26.869], ["Al", 0.03, 6.766, 26.825], ["Al", 2.893, 1.531, 26.846], ["Al", 2.88, 11.683, 27.276], ["Al", -1.466, 9.39, 26.714], ["Al", 1.461, 4.158, 26.596], ["Al", 1.459, 14.046, 26.761], ["Al", 2.927, 6.785, 26.846], ["Al", 0.0, 1.52, 26.87], ["Al", 0.037, 11.679, 27.237], ["Sc", -1.463, 10.799, 29.421], ["Sc", 1.459, 5.818, 29.226], ["Sc", 4.386, 0.849, 29.29], ["Al", 2.934, 8.321, 29.259], ["Al", -0.009, 3.332, 29.209], ["Al", 0.009, 13.365, 29.321], ["Al", 1.46, 10.807, 29.395], ["Al", 4.392, 5.855, 29.181], ["Al", 1.459, 0.823, 29.187], ["Al", -0.003, 8.319, 29.252], ["Al", 2.919, 3.33, 29.204], ["Al", 2.918, 13.37, 29.341], ["Sc", 1.46, 12.523, 31.666], ["Sc", -1.465, 7.486, 31.607], ["Sc", 1.461, 2.494, 31.583], ["Al", 0.004, 9.989, 31.694], ["Al", 2.931, 4.993, 31.621], ["Al", -0.007, 0.011, 31.664], ["Al", -1.468, 12.526, 31.684], ["Al", 1.463, 7.486, 31.629], ["Al", 4.39, 2.513, 31.629], ["Al", 2.922, 9.989, 31.694], ["Al", -0.006, 4.993, 31.622], ["Al", 2.928, 0.01, 31.66]]}, "run_times": ["r²SCAN relaxation of a bulk crystal, in our DFT code (4 atoms): 11 s on 16 vCPUs (AMD EPYC).", "r²SCAN relaxation of a bulk crystal, in our DFT code (6 atoms): 15 s on 8 vCPUs (AMD EPYC).", "r²SCAN relaxation of the bulk crystals on their common plane lattice, in our DFT code (4 atoms): 355 s on 16 vCPUs (Intel Xeon).", "search for the stack's forms with the learned potentials PET-MAD-XS and PET-MAD, 2 runs (180 atoms): 869 to 874 s each on 16 vCPUs (AMD EPYC).", "r²SCAN relaxation of the stack, in our DFT code, 6 runs (180 atoms): 549 to 1,599 s each on 32 vCPUs (AMD EPYC, Intel Xeon).", "r²SCAN single point, in our DFT code (180 atoms): 106 s on one H100.", "r²SCAN relaxation of one of the parted halves, in our DFT code (120 atoms): 411 s on 32 vCPUs (AMD EPYC 9755).", "r²SCAN single point, in our DFT code (120 atoms): 2,145 s on 32 vCPUs (Intel Xeon).", "PBEsol relaxation of a bulk crystal, in our DFT code (4 atoms): 15 s on 16 vCPUs (AMD EPYC).", "PBEsol single point, in our DFT code, 2 runs (120 to 180 atoms): 609 to 1,249 s each on 32 vCPUs (AMD EPYC).", "RPBE relaxation of a bulk crystal, in our DFT code (4 atoms): 18 s on 16 vCPUs (AMD EPYC).", "RPBE single point, in our DFT code, 2 runs (120 to 180 atoms): 1,059 to 1,229 s each on 32 vCPUs (AMD EPYC, AMD EPYC 9755).", "r²SCAN relaxation of one of the parted halves, in our DFT code (60 atoms): 166 s on 16 vCPUs (Intel Xeon).", "r²SCAN single point, in our DFT code (60 atoms): 1,917 s on 16 vCPUs (Intel Xeon).", "PBEsol single point, in our DFT code (60 atoms): 258 s on 16 vCPUs (AMD EPYC).", "RPBE single point, in our DFT code (60 atoms): 924 s on 16 vCPUs (AMD EPYC).", "r²SCAN transmission in our DFT code (276 atoms): 6,140 s on 32 vCPUs (AMD EPYC 9755).", "PBEsol transmission in our DFT code (276 atoms): 6,390 s on 32 vCPUs (Intel Xeon).", "LAK transmission in our DFT code, in which at least one calculation stopped for want of memory (276 atoms): 1,065 s on 32 vCPUs (Intel Xeon).", "LAK transmission in our DFT code (276 atoms): 2,030 s on 32 vCPUs (AMD EPYC)."]}